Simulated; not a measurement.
{"formula": "Li2TcF6", "space_group": "P-31m", "property": "refractive index and optical absorption", "method": {"name": "r²SCAN by independent particles, moved to HSE06's gap, without excitons, local fields, phonons or spin–orbit coupling", "program": "dft", "known_error": "We have no test on magnets, and in our tests on 54 other crystals with direct gaps over 1.2 eV, it missed the refractive index measured below the gap by 3% on average."}, "notes": ["In a magnet one shift for all transitions is crude, and those within an ion's own shell, which colour many such crystals, are missing.", "The onsets share the error of HSE06's gap. In our one test on a magnet of a 4d or 5d metal HSE06's gap was about 2 eV wider than the measured one, and in 44 magnetic insulators of 3d metals it missed by 0.7 eV on average.", "The remaining notes are on the crystal's structure and ground state.", "r²SCAN can choose the wrong magnetic order, or give one to a crystal that really has none."], "caution": "Some of these results are doubtful; see the notes after them.", "structure": {"cell": {"a": 4.907, "c": 4.493}, "sites": [["Li", "2c", "1/3", "2/3", 0], ["Tc", "1b", 0, 0, 0.5], ["F", "6k", 0.3233, 0, 0.2485]], "relaxed_in": "r²SCAN", "starting_structure": "a calculated one, made by putting other elements into a structure from the Materials Project or the Crystallography Open Database and relaxing it with the learned potential PET-OMat"}, "values": {"refractive_index_at_long_wavelengths": 1.59, "electronic_permittivity": 2.54, "refractive_index_at_589_nm": 1.61, "refractive_index_at_589_nm_by_polarisation": {"across c": 1.61, "along c": 1.62}, "birefringence_at_long_wavelengths": 0.006, "birefringence_at_589_nm": 0.008, "abbe_number": 53, "onset_of_direct_absorption_at_1_per_μm_eV": 4.54, "onset_above_band_gap_eV": 0.05, "onset_of_direct_absorption_at_10_per_μm_eV": 7.2, "direct_absorption_at_589_nm_per_μm": 0, "efficiency_of_an_ideal_solar_cell_0.5_μm_thick_by_direct_absorption_percent": 0.0}, "ground_state": {"method": "r²SCAN", "program": "dft", "energy_above_hull_meV_per_atom": 0, "magnetic_order": "antiferromagnetic"}, "notes_on_the_results": {"notes": ["Every transition is moved up by 1.64 eV, which makes the least direct gap 4.49 eV, as in HSE06. That is also its band gap.", "The transition across r²SCAN's least direct gap is forbidden or nearly so: its Kane energy 2|p|²/m is under 0.01 eV. No transition at that point up to 3.0 eV higher has a mean Kane energy of 1 eV.", "The polarisations' onsets lie close together: their spread, from where one reaches 1 per μm to where all do, is 0.07 eV.", "Up to 11 eV, the mean ε₂, smoothed by 0.1 eV, has peaks of 0.25 at 4.6 eV, 3.3 at 7.4 eV and 4.0 at 10.0 eV.", "The order of its spins splits polarisations that the given structure makes alike, so the spread of the onsets is unsure, and the birefringence may owe something to that order.", "The remaining notes are on the crystal's structure and ground state.", "Without a U, the gap in r²SCAN of a compound with moments on an open d shell can be several times too narrow."]}, "run_times": {"this_property": ["HSE06 single point with band energies (18 atoms, 45 k-points, bands at 5 k-points, spin-polarised): 32 s on 16 vCPUs (AMD EPYC).", "r²SCAN single point with independent-particle optics (18 atoms, 324 k-points, 119 bands, k·p interpolation between the k-points, spin-polarised): 40 s on 16 vCPUs (AMD EPYC).", "r²SCAN single point with independent-particle optics (18 atoms, 324 k-points, 1 k-point for the optics, 37 empty bands, spin-polarised): 21 s on 16 vCPUs (AMD EPYC).", "Together these used 25 vCPU-minutes."]}}